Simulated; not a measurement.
{"formula": "Sc3Mn2Si3", "space_group": "Cmcm", "property": "magnetic moments under pressure", "method": {"name": "r²SCAN, from cells of slightly less and more volume with the shape and atoms relaxed, at 0 K", "program": "dft", "known_error": "In our tests of r²SCAN on three strongly magnetic metals, the net moment's fall with pressure was within 12% of the measured one in two of them, but three times too small in YFe₂, and in 29 crystals whose d ln m/d ln V was 1 or more, another meta-GGA found no magnetic order in half, and typically differed by a factor of two in the rest."}, "notes": ["The remaining notes are on the crystal's structure and ground state.", "r²SCAN can give a metal moments that are too large, or that the real one lacks, and can choose the wrong order."], "structure": {"cell": {"a": 3.969, "b": 10.389, "c": 13.135}, "sites": [["Sc", "4c", 0, 0.1443, 0.25], ["Sc", "8f", 0, 0.4302, 0.1149], ["Mn", "8f", 0, 0.2801, 0.5855], ["Si", "4c", 0, 0.844, 0.25], ["Si", "8f", 0, 0.1046, 0.0407]], "relaxed_in": "r²SCAN", "starting_structure": "a guess, made by putting other elements into another crystal's structure, and relaxing or resizing it with learned potentials"}, "values": {"log_moment_slope_with_log_volume": 1.06, "hydrostatic_bulk_modulus_GPa": 98.7}, "ground_state": {"method": "r²SCAN", "program": "dft", "energy_above_hull_meV_per_atom": 2, "magnetic_order": "antiferromagnetic"}, "notes_on_the_results": {"notes": ["With 2% less and more volume (steps of 0.02 in ln V), and the shape and atoms relaxed, in the same magnetic order, the pressure changes by +2.06 and −1.89 GPa, which is a bulk modulus of 98.7 GPa. Each 1% of volume changes a by 0.29%, b by 0.39% and c by 0.31%.", "The integral of the spin density's size, which is 1.04 μB per atom, changes by −2.15% when squeezed and by +2.07% when stretched, so d ln m/d ln V is 1.06."]}, "run_times": {"this_property": ["r²SCAN relaxation in a fixed cell, 6 runs (16 atoms, 450 k-points, spin-polarised): from 46 s (1 step) to 84 s (4 steps) on 16 vCPUs (AMD EPYC), summing to 6.5 min."]}}